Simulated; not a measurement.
{"formula": "Cs2Pt3Po4", "space_group": "Fmmm", "property": "orbital make-up of the electronic states", "method": {"name": "r²SCAN+rVV10, with Löwdin's projections of the states", "program": "our DFT code", "known_error": "In our tests on 61 crystals, our DFT code and VASP agreed within 0.05 eV on a centre and 1 point on a share nine times in ten, but another choice of orbitals often changes a share by 10 to 60% of itself, and typically moves a centre by 0.1 eV, or by 0.3 for an early metal's d and 0.7 for a metal's p."}, "notes": ["Our DFT code projects the states on free atoms' orbitals, made orthogonal by Löwdin's method, and our own script averages over energy, so counts and shares are approximate.", "A shell's centre is the mean energy of the middle 80% of its filled states, over all its element's atoms, and its marks are the means around their 10% and 90% points. Its count includes its share of the bonds, so a formally empty shell has one too.", "Energies are from the valence-band top, and states are counted down to −12 eV, or −17 for Cs 5p and Po 6p. A shell may have gaps between its marks, so its centre is a mean and needn't be a level. Weight in a distant band can pull a mark far out, and the centre too.", "The shares of the highest filled and the lowest empty state are means over any states that are degenerate with them. Those within 0.3 eV can differ, since a flatter band nearby can outweigh that state.", "The rest of the states lies in shells that aren't named, such as most elements' outer s, or in no orbital, as between the atoms. Most metals' empty p shells aren't projected on, so their neighbours' counts and shares take in part of that weight.", "The empty d shell of Cs isn't projected on, so the other atoms' shares take in part of that weight.", "These states are calculated without spin–orbit coupling, which would split Cs 5p, Po 6p and Pt 5d, and could mix or swap the make-up of the band edges.", "The remaining notes are on the crystal's structure and ground state.", "Nearly all the compounds of Po from which the hull is built are copies of like elements' compounds, so a missing competing phase is likelier than usual.", "The ground state's two gaps alone don't show whether spin–orbit coupling has inverted the bands.", "Without spin–orbit coupling, the gap in r²SCAN+rVV10 of a compound of Pb, Bi or Po can be far wider than the real one, as it is in PbTe and Bi₂Te₃.", "With spin–orbit coupling a gap in r²SCAN+rVV10 is usually too narrow, unless the bands are inverted, so it needn't be nearer the real one than the gap without."], "values": {"filled_shells": {"Cs 5p": {"electrons_per_atom": 6.0, "centre_eV": -9.53, "lower_mark_eV": -10.0, "upper_mark_eV": -9.2}, "Pt 5d": {"electrons_per_atom": 9.1, "centre_eV": -2.67, "lower_mark_eV": -4.5, "upper_mark_eV": -1.2}, "Po 6p": {"electrons_per_atom": 4.3, "centre_eV": -3.07, "lower_mark_eV": -5.4, "upper_mark_eV": -0.7}}, "shares_within_0.3_eV_of_the_valence_band_top_percent": {"Po 6p": 69, "Pt 5d": 28, "the rest": 3}, "shares_within_0.3_eV_of_the_conduction_band_bottom_percent": {"Po 6p": 47, "Pt 5d": 32, "the rest": 21}, "shares_of_the_highest_filled_state_percent": {"Po 6p": 75, "Pt 5d": 24, "the rest": 1}, "shares_of_the_lowest_empty_state_percent": {"Po 6p": 41, "Pt 5d": 32, "the rest": 27}}, "structure": {"cell": {"a": 7.075, "b": 12.412, "c": 14.255}, "sites": [["Cs", "8i", 0, 0, 0.3679], ["Pt", "4a", 0, 0, 0], ["Pt", "8e", 0.25, 0.25, 0], ["Po", "16m", 0, 0.1661, 0.1241]], "relaxed_in": "r²SCAN+rVV10", "starting_structure": "a guess, made by putting other elements into another crystal's structure, with its cell estimated from like compounds, by learned potentials and a fit to DFT's volumes"}, "ground_state": {"method": "r²SCAN+rVV10", "program": "our DFT code", "energy_above_hull_meV_per_atom": 28, "magnetic_order": "none"}, "notes_on_the_results": {"notes": ["The highest energy at which Cs 5p holds most of the states is −9.19 eV, and the next band begins 3.10 eV above that."]}, "run_times": {"this_property": ["Our DFT code, r²SCAN+rVV10 single point with density of states (9 atoms, 5×5×5 k-mesh, 10×10×10 k-mesh for the density of states): 56 s on 16 vCPUs (Intel Xeon)."]}}